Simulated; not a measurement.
{"formula": "YAuIn2", "space_group": "I4/mmm", "property": "plasma frequency and Fermi velocity", "method": {"name": "r²SCAN", "program": "The DFT code and BoltzTraP2 26.3.1", "known_error": "In our tests on 28 metals, its plasma frequencies missed the measured ones by 13% in the median and were mostly too high, most of all in the magnets Fe and FeSn, at 1.7 and 2.6 times the measured."}, "notes": ["BoltzTraP2 interpolated the bands from 712 irreducible k-points. The sums over the Fermi surface are at 300 K, without spin–orbit coupling. The plasma frequency is Drude's, unscreened. All electrons are taken to have one mean free path λ, which isn't calculated. Correlations that make electrons heavier are left out."], "values": {"plasma_frequency_eV": 5.04, "rms_fermi_velocity_1e5_m_per_s": 8.65, "resistivity_times_mean_free_path_1e-16_ohm_m2": 17.3, "lowest_plasma_frequency_eV": 3.97, "highest_plasma_frequency_eV": 5.49, "resistivity_times_mean_free_path_along_best_axis_1e-16_ohm_m2": 14.7, "resistivity_times_mean_free_path_along_worst_axis_1e-16_ohm_m2": 26.7}, "structure": {"cell": {"a": 4.711, "c": 16.577}, "sites": [["Y", "4e", 0, 0, 0.134], ["Au", "4d", 0, 0.5, 0.25], ["In", "4c", 0, 0.5, 0], ["In", "4e", 0, 0, 0.3556]], "relaxed_in": "r²SCAN", "starting_structure": "a calculated one from the Alexandria database"}, "ground_state": {"method": "r²SCAN", "program": "dft", "energy_above_hull_meV_per_atom": 34, "magnetic_order": "none"}, "notes_on_the_results": {"notes": ["The plasma frequency is 5.49 eV in the ab plane and 3.97 along c, with a root mean square of 5.04. On their own k-mesh, these sums have 0.30 states per eV and atom at the Fermi level.", "The resistivity times λ is 14.7 × 10⁻¹⁶ Ω m² in the ab plane and 26.7 along c, with a harmonic mean of 17.3."]}, "run_times": {"this_property": ["r²SCAN single point with band energies, 2 runs (8 atoms, 243 k-points): 14 s (bands at 48 k-points) and 18 s (bands at 108 k-points) on 4 vCPUs (AMD EPYC).", "r²SCAN single point with band energies, 5 runs (8 atoms, 243 k-points): from 9 s (bands at 264 k-points) to 16 s (bands at 712 k-points) on 16 vCPUs (AMD EPYC), summing to 62 s.", "BoltzTraP2, band interpolation and Boltzmann transport, 4 runs (8 atoms): from 9 s (6 bands, 48 irreducible k-points) to 10 s (6 bands, 712 irreducible k-points) on 4 vCPUs (AMD EPYC), summing to 38 s.", "Together these used 21 vCPU-minutes."]}}